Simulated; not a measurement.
{"formula": "Rh5B4", "space_group": "P6_3/mmc", "property": "orbital make-up of the electronic states", "method": {"name": "r²SCAN, with Löwdin's projections of the states", "program": "our DFT code", "known_error": "In our tests on 61 crystals, our DFT code and VASP agreed within 0.05 eV on a centre and 1 point on a share nine times in ten, but another choice of orbitals often changes a share by 10 to 60% of itself, and typically moves a centre by 0.1 eV, or by 0.3 for an early metal's d and 0.7 for a metal's p."}, "notes": ["Our DFT code projects the states on free atoms' orbitals, made orthogonal by Löwdin's method, and our own script averages over energy, so counts and shares are approximate.", "A shell's centre is the mean energy of the middle 80% of its filled states, over all its element's atoms, and its marks are the means around their 10% and 90% points. Its count includes its share of the bonds, so a formally empty shell has one too.", "Energies are from the Fermi level, and states are counted down to −12 eV, or −17 for B 2p. A shell may have gaps between its marks, so its centre is a mean and needn't be a level. Weight in a distant band can pull a mark far out, and the centre too.", "Densities of states are of both spins, and are converged to about 5%, except beside narrow peaks and in dips. Those at the Fermi level are averaged over about 0.1 eV, so beside a steep edge they take in its tail.", "The rest of the states lies in shells that aren't named, such as most elements' outer s, or in no orbital, as between the atoms. Most metals' empty p shells aren't projected on, so their neighbours' counts and shares take in part of that weight."], "structure": {"cell": {"a": 3.318, "c": 20.298}, "sites": [["Rh", "2c", "1/3", "2/3", 0.25], ["Rh", "4e", 0, 0, 0.1476], ["Rh", "4f", "1/3", "2/3", 0.0474], ["B", "4f", "1/3", "2/3", 0.5859], ["B", "4f", "1/3", "2/3", 0.6963]], "relaxed_in": "r²SCAN", "starting_structure": "a measured one from the Crystallography Open Database"}, "values": {"filled_shells": {"Rh 4d": {"electrons_per_atom": 8.2, "centre_eV": -3.06, "lower_mark_eV": -6.2, "upper_mark_eV": -0.8}, "B 2p": {"electrons_per_atom": 2.3, "centre_eV": -4.69, "lower_mark_eV": -7.7, "upper_mark_eV": -1.8}}, "states_at_the_fermi_level_per_eV_per_atom": 0.43, "mean_states_per_eV_per_atom_in_ranges_from_the_fermi_level": {"−1.5 to 0 eV": 0.91, "−0.3 to 0 eV": 0.51, "0 to 0.3 eV": 0.25, "0 to 1.5 eV": 0.18}, "shares_at_the_fermi_level_percent": {"Rh 4d": 89, "B 2p": 7, "the rest": 4}, "states_at_the_fermi_level_per_eV_per_atom_of_its_element": {"Rh 4d": 0.69, "B 2p": 0.07}}, "ground_state": {"method": "r²SCAN", "program": "our DFT code", "energy_above_hull_meV_per_atom": 0, "magnetic_order": "none"}, "notes_on_the_results": {"notes": ["Within 1.5 eV of the Fermi level the density of states, per eV and atom and averaged over about 0.1 eV, is highest (1.64) at −1.15 eV. It stays above half of that from −1.98 to −0.73 eV, which reaches beyond those 1.5 eV. Within 1.5 eV of the Fermi level it is lowest (0.10) at +0.45 eV."]}, "run_times": {"this_property": ["Our DFT code, r²SCAN single point with density of states (18 atoms, 432 k-points, 2,116-point k-mesh for the density of states): 21 s on 16 vCPUs (AMD EPYC)."]}}